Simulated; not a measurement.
{"property": "adsorption energy", "adsorbate": "RuO4", "adsorbate_name": "ruthenium tetroxide", "adsorbate_formula": "O4Ru", "surface": "a free monolayer of WSe₂", "series": ["Adsorption of compounds of Ru on a free monolayer of WSe₂, changing the ligands", "Adsorption of RuO4 on layered materials, changing the material"], "definition": "The energy of the slab with one adsorbate, less those of the relaxed clean slab and the free adsorbate, so that a negative one means binding. It has no zero-point, thermal or spin–orbit term.", "method": "Plane-wave PAW DFT, with a dipole correction and Gaussian smearing of 0.01 eV, extrapolated to none. r²SCAN+rVV10 relaxed the slabs at a cutoff of 570 eV with a shifted 2×2 mesh. rev-vdW-DF2, RPBE-D3 and HSE06-D3 are self-consistent single points on those structures, at 510 eV. D3 is the dftd3 library's, with zero damping for RPBE and Becke–Johnson damping for HSE06. The free adsorbate is in a box, at Γ. The DFT code's cutoffs are the middle of a smooth edge, and its single points have its search for lower electronic states. The slab's runs have no spin, and that with the adsorbate was tested for a magnetic state. This state may have a partly filled band, so it and the clean slab also had single points with a shifted 4×4 mesh. Those move its energy in r²SCAN+rVV10 only by 0.00 eV, and the first mesh's values are kept.", "slab": "The sheet has the bulk crystal's lattice, and one atom is held so that it can't drift. Its cell has 32 Se and 16 W, and one adsorbate on one side, which is 0.66 per nm².", "search": "The learned potential PET-MAD with D3 and another learned potential proposed poses from 208 starts and 48 further moves. DFT took a few steps in 10 trials, and went on to relax 3. The search was for the whole molecule, and didn't look for its reactions, whose products may lie much lower. Starts were put in contact, so a barrier may lie between the gas and a structure here.", "known_errors": "Against 9 measured energies of hydrocarbons, N₂ and CO on graphite or graphene, r²SCAN+rVV10 passed our check. It missed them by 0.01 eV on average (3% of their mean), and changes between like cases by 0.02 eV (7%). The other methods' errors in the energies were 6% in rev-vdW-DF2 and 6% in RPBE-D3. None of those adsorbates had Ru, so this case counts as unchecked. In 76 adsorptions of molecules on silicon and, less often, its oxide and nitride, mostly weak ones, the mean differences from our values corrected to CCSD(T) were 8% (0.05 eV) for r²SCAN+rVV10, 10% for rev-vdW-DF2, 12% for ωB97M-V, 15% for RPBE-D3 and 17% for HSE06-D3. In 70 random cases, two searches that were at least as thorough as this one differed by over 0.05 eV in five (by up to 1.2 eV, or about 50%), and in a sixth only one of them found a minimum with the molecule whole. So a lower structure is missed in a few per cent or more. In 25 cases, 1.3 to 2 times the area moved the energy by 0.02 eV on average (1%), and 0.19 at most. In 27 cases on nine crystalline faces, a slab half as thick again moved it by 0.01 eV on average (1%) and 0.08 at most, but on rutile TiO₂(110) the thickness moved it by up to 0.3 eV (12%).", "doubts": ["Some of these results are doubtful; see the notes after them."], "adsorption_energy_eV": {"r²SCAN+rVV10": -0.46, "rev-vdW-DF2": -0.4, "RPBE-D3": -0.56, "HSE06-D3": -0.62}, "agreement": "The 4 functionals agree on the sign. They span 0.22 eV, or 48% of r²SCAN+rVV10's value.", "in_r²SCAN+rVV10": {"geometry": {"about": "A bond here is a distance within 0.4 Å of the sum of two covalent radii, or 0.3 Å with H.", "binding": "No atom of it is within bonding distance of the surface, and it has no ordinary hydrogen bond.", "pair_that_comes_nearest_to_a_bond_ang": {"adsorbate Ru to surface Se": 3.81}, "height_of_its_lowest_O_over_the_outermost_Se_ang": 2.69, "its_most_changed_bonds_free_and_adsorbed_ang": {"Ru–O": [[1.682, 1.691], [1.682, 1.691], [1.682, 1.691], [1.682, 1.685]]}, "largest_move_in_the_slab_but_for_H_ang": {"Se": 0.02}, "shortest_distance_to_its_periodic_images_ang": 10.46}, "parts_of_the_energy_eV": {"straining_the_slab": 0.0, "straining_the_adsorbate": 0.02, "joining_the_two_in_those_shapes": -0.48}, "rVV10's_term_within_the_whole_eV": -0.27, "bader_charges_e": {"net_on_the_adsorbate's_atoms": -0.19}, "dipole_of_the_free_adsorbate_debye": 0.0, "shift_of_the_vacuum_level_on_adsorption_eV": 0.26, "vibrations": {"about": "Harmonic and unscaled. The slab is fixed. Modes against the surface are rough, and those under 100 cm⁻¹ aren't listed.", "free_per_cm": [987, 986, 986, 966, 363, 363, 363, 336, 336], "adsorbed_per_cm": [977, 957, 957, 918, 348, 348, 334, 323, 323], "change_of_zero_point_energy_on_adsorption_eV": 0.0}, "other_relaxed_structures": [{"binding": "No atom of it is within bonding distance of the surface, and it has no ordinary hydrogen bond.", "energy_from_the_same_zero_eV": -0.41}], "structure": {"about": "In Å, from the slab's nearest atom, with z along the outward normal.", "cell_ang": [[13.2, 0.0, 0.0], [-6.6, 11.431, 0.0], [0.0, 0.0, 20.0]], "adsorbate": ["Ru -1.66 0.96 3.29", "O -1.66 -0.62 2.70", "O -1.66 0.96 4.98", "O -0.29 1.75 2.70", "O -3.03 1.75 2.70"], "nearest_atoms_of_the_slab": ["Se 0.00 0.00 0.00", "Se -1.66 2.88 0.00", "Se -3.33 0.00 0.00", "Se 1.64 2.87 0.01", "Se -4.96 2.87 0.01", "Se -1.66 -2.85 0.01", "W -1.66 0.96 -1.65", "Se 3.29 0.01 0.00", "Se -3.31 5.72 0.00", "Se -0.01 5.72 0.00"]}}, "orbital_levels_from_the_vacuum_eV": {"about": "A thin slab's edges differ from a thick crystal's, and may be those of either face. An empty level within 1.2 eV of the vacuum is left out.", "r²SCAN+rVV10": {"clean_slab_over_the_whole_zone": {"highest_filled": -5.35, "lowest_empty": -3.65}, "free_adsorbate": {"highest_filled": -9.23, "lowest_empty": -5.73}, "clean_slab_on_the_mesh": {"highest_filled": -5.4, "lowest_empty": -3.58}, "with_the_adsorbate_on_the_mesh": {"highest_filled": -5.67, "lowest_empty": -5.48, "shares_of_those_on_the_adsorbate": [0.04, 0.96]}}, "HSE06": {"clean_slab_over_the_whole_zone": {"highest_filled": -5.48, "lowest_empty": -3.44}, "free_adsorbate": {"highest_filled": -10.05, "lowest_empty": -5.56}, "clean_slab_on_the_mesh": {"highest_filled": -5.54, "lowest_empty": -3.36}, "with_the_adsorbate_on_the_mesh": {"highest_filled": -5.73, "lowest_empty": -5.39, "shares_of_those_on_the_adsorbate": [0.02, 0.96]}}}, "notes_on_the_results": {"doubts": ["With the adsorbate the slab has little or no gap in r²SCAN+rVV10, so the energy may depend more than usual on the cell, the mesh and the functional."]}, "runs_below": "They are those on the slab with its adsorbate, and any that ran out of memory. The references' had like inputs, and are left out with their warnings. The first steps were stopped after six on purpose, which the DFT code can call a failure.", "run_times": ["relaxations with a learned potential, and not DFT (53 atoms): 6 s on one shared H100.", "search for poses with the learned potential PET-MAD-S 1.6.0 and D3 (53 atoms): 385 s on 16 vCPUs (Intel Xeon).", "r²SCAN+rVV10 first steps from several poses in the DFT code, 3 runs (53 atoms): 210 to 716 s each on 8 vCPUs (AMD EPYC).", "r²SCAN+rVV10 forces at displaced structures, for vibrations, in the DFT code (53 atoms): 1,444 s on 8 vCPUs (AMD EPYC).", "r²SCAN+rVV10 single point (53 atoms): 2,246 s on 8 vCPUs (Intel Xeon).", "run in the DFT code that needed more memory, 2 runs: 944 to 1,206 s each on 8 vCPUs (AMD EPYC, Intel Xeon).", "r²SCAN+rVV10 single point, 2 runs (53 atoms): 968 to 1,231 s each on 16 vCPUs (Intel Xeon).", "rev-vdW-DF2 and RPBE single points (53 atoms): 89 s on 8 vCPUs (AMD EPYC).", "HSE06 single point (53 atoms): 2,868 s on 16 vCPUs (Intel Xeon)."]}